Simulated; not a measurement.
{"formula": "UNpIr6", "space_group": "P4/mmm", "property": "Mössbauer parameters", "of": {"nucleus": "237Np"}, "method": {"name": "r²SCAN", "program": "dft", "known_error": "In our tests its isomer shifts missed 6 measured ones by 6 mm/s on average, of a range of 92."}, "notes": ["The parameters are for atoms at rest. They are calculated with harder PAW data than usual. Velocities are for the γ ray of 59.54 keV.", "The isomer shift is against NpAl₂, from the density at the nucleus by a straight line that is fitted to the measured shifts of 6 sites. So few sites, of which only one is in a metal, make the known error itself unsure. The one of Np(VI) was missed by 16 mm/s when it was left out of the fit. We haven't compared this nucleus's calculated couplings with measured ones.", "Spin–orbit coupling is left out, which can move the gradients at and beside U, Np and Ir. In our tests it moved some heavy elements' by next to nothing, and Bi's in Bi₂Se₃ by over half.", "The remaining notes are on the crystal's structure and ground state.", "A partly filled 5f shell has several states in r²SCAN, and a calculation can end in one that is up to 0.1 eV per atom above the lowest, with another gap and another ranking of the magnetic orders. In our tests, r²SCAN's volumes for metals with moments on uranium, plutonium or americium ran from 6% too small to 15% too large.", "The ground state's moments on neptunium are the spins alone, without the orbital moments that spin–orbit coupling brings. The real moments on neptunium, and their order, may be quite different, and in many such metals they vanish.", "DFT can miss strong correlation in the 5f bands of uranium and neptunium, so the real states at the Fermi level may be quite different.", "r²SCAN can give a metal moments that are too large, or that the real one lacks, and can choose the wrong order."], "caution": "Some of these results are doubtful; see the notes after them.", "values": {"sites": {"Np": {"isomer_shift_mm_per_s": -27, "quadrupole_coupling_mm_per_s": null}}}, "structure": {"cell": {"a": 4.036, "c": 8.096}, "sites": [["U", "1a", 0, 0, 0], ["Np", "1b", 0, 0, 0.5], ["Ir", "1c", 0.5, 0.5, 0], ["Ir", "1d", 0.5, 0.5, 0.5], ["Ir", "4i", 0, 0.5, 0.2412]], "relaxed_in": "r²SCAN", "starting_structure": "a calculated one from the Alexandria database"}, "ground_state": {"method": "r²SCAN", "program": "dft", "energy_above_hull_meV_per_atom": 0, "magnetic_order": "antiferromagnetic"}, "notes_on_the_results": {"notes": ["At Np the quadrupole coupling comes out as 6.74 mm/s in size. That isn't given as a value, since a coarser mesh of k-points changes it by 2.13 mm/s.", "No quadrupole coupling is given as a value, since the f shell may be partly filled, and this calculation can't be relied on for which of its orbitals are filled.", "No hyperfine field is given, since at Np it usually comes mostly from the 5f electrons' orbital moment, which needs spin–orbit coupling."]}, "run_times": {"this_property": ["r²SCAN single point with electric field gradients (16 atoms, 720 k-points, spin-polarised, 800 eV cutoff): 2.5 min on 32 vCPUs (AMD EPYC).", "r²SCAN single point with electric field gradients (16 atoms, 350 k-points, spin-polarised, 800 eV cutoff): 2.4 min on 16 vCPUs (AMD EPYC).", "Together these used 1.9 vCPU-hours."]}}